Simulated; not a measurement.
{"formula": "CuNiMnSe3", "space_group": "P2_1/m", "property": "relaxed structure and formation energy", "method": {"name": "r²SCAN+rVV10", "program": "dft", "known_error": "On layered crystals in our tests, it missed measured formation enthalpies by 0.08 eV per atom and volumes by 1.9% on average. Its competing phases and elements may have used any of our builds. Put on one zero, their energies agreed within 0.13 meV per atom in nine of ten, but about one magnetic run in fifty ended in another state."}, "notes": ["A learned potential took the relaxation's first steps, and DFT finished it. No distortion of lower symmetry was looked for, except any that an order of spins or orbitals brings, so the crystal may be unstable against one.", "The hull is built from a list of measured and predicted phases of these elements, in the same method. Most of those were relaxed by a learned potential and then loosely by DFT, which in a few left the potential's cell as it was.", "In our tests the cohesive energies of 22 transition metals missed by 0.4 eV per atom on average, and a compound carries its elements' errors in proportion.", "The states at the Fermi level are averaged over about 0.1 eV.", "A label such as Se1 counts that element's sites, in the structure's order.", "Our list of phases has no other structure of this formula, so none was compared.", "Without a U, r²SCAN+rVV10 can turn an insulating sulfide or selenide with moments into a metal, as r²SCAN did GaV₄S₈ in our tests, though most such metals had no gap in HSE06 either.", "r²SCAN+rVV10 can give a metal moments that are too large, or that the real one lacks, and can choose the wrong order."], "values": {"formation_energy_eV_per_atom": -0.41, "energy_above_hull_meV_per_atom": 101, "cohesive_energy_eV_per_atom": 3.84, "band_gap_eV": 0.0, "states_at_fermi_level_per_eV_per_atom": 0.45, "unenhanced_sommerfeld_coefficient_mJ_per_K2_per_mol_of_atoms": 1.06, "density_g_per_cm3": 5.99, "volume_Å3_per_atom": 19.15, "magnetic_order": "ferrimagnetic", "kind_of_order_is_decided_in_this_method": true, "net_moment_μB_per_formula_unit": 2.44, "dimensions_of_bonding": 2, "is_polar": false, "nearest_neighbours_Å": {"Ni–Se": 2.32, "Cu–Se": 2.4, "Mn–Se": 2.46}, "neighbours": {"Cu": "4 Se (2 at 2.40, 1 at 2.42 and 1 at 2.44 Å), 2 Cu at 2.56 Å and 2 Mn at 2.81 Å [CuSe₄ tetrahedron, angles 97 to 116°]", "Ni": "4 Se (1 at 2.32, 2 at 2.36 and 1 at 2.45 Å), 2 Ni at 2.53 Å and 3 Mn (1 at 2.70 and 2 at 2.71 Å) [NiSe₄ tetrahedron, angles 99 to 117°]", "Mn": "5 Se (1 at 2.46, 2 at 2.54 and 2 at 2.66 Å), 3 Ni (1 at 2.70 and 2 at 2.71 Å) and 2 Cu at 2.81 Å", "Se1": "3 Cu (2 at 2.40 and 1 at 2.44 Å) and 1 Mn at 2.46 Å", "Se2": "3 Ni (2 at 2.36 and 1 at 2.45 Å) and 2 Mn at 2.66 Å", "Se3": "1 Ni at 2.32 Å, 1 Cu at 2.42 Å and 2 Mn at 2.54 Å"}, "shortest_distances_of_other_pairs_Å": {"Mn–Mn": 3.59}, "lowest_mixture_of_other_formulas": [{"formula": "CuNi2Se4", "space_group": "Fd-3m", "share_of_atoms": 0.583, "formation_energy_eV_per_atom": -0.343, "structure_is_from": "Alexandria"}, {"formula": "MnSe", "space_group": "P6_3/mmc", "share_of_atoms": 0.333, "formation_energy_eV_per_atom": -0.93, "structure_is_from": "the Materials Project"}, {"formula": "Cu", "share_of_atoms": 0.083}], "energy_above_that_mixture_meV_per_atom": 101}, "structure": {"cell": {"a": 6.804, "b": 3.586, "c": 9.629, "beta": 102.07}, "sites": [["Cu", "2e", 0.0945, 0.25, 0.0827], ["Ni", "2e", 0.5561, 0.25, 0.424], ["Mn", "2e", 0.7216, 0.25, 0.7041], ["Se", "2e", 0.0771, 0.25, 0.8272], ["Se", "2e", 0.2267, 0.25, 0.4897], ["Se", "2e", 0.4533, 0.25, 0.1787]], "relaxed_in": "r²SCAN+rVV10", "before_relaxation": {"source": "a calculated one from the Open Quantum Materials Database", "space_group": "P2_1/m", "cell": {"a": 7.077, "b": 3.552, "c": 9.738, "beta": 103.96}, "sites": [["Cu", "2e", 0.0969, 0.25, 0.0828], ["Ni", "2e", 0.5541, 0.25, 0.4258], ["Mn", "2e", 0.7191, 0.25, 0.7021], ["Se", "2e", 0.0658, 0.25, 0.8221], ["Se", "2e", 0.2292, 0.25, 0.48], ["Se", "2e", 0.4448, 0.25, 0.1813]]}}, "notes_on_the_results": {"notes": ["Through its 4 Se, Cu shares edges with 2 Cu and 2 Mn, and corners with 2 Cu (Cu–Se–Cu 97°), 1 Ni and 1 Mn. Through its 4 Se, Ni shares edges with 2 Ni and 3 Mn, and corners with 1 Cu, 2 Ni (Ni–Se–Ni 99°) and 2 Mn. Through its 5 Se, Mn shares edges with 2 Cu, 3 Ni and 2 Mn, and corners with 1 Cu and 2 Ni.", "The strongest bonds, judged by their lengths, form layers, and the shortest contact between those is Se–Se at 3.60 Å.", "The formation energy is relative to fcc Cu, ferromagnetic fcc Ni, antiferromagnetic δ-Mn (lower in r²SCAN+rVV10 than its usual form) and trigonal Se."]}, "run_times": {"relaxation_and_ground_state": ["The learned potential PET-OMat, first guess at the structure, which DFT may not use (12 atoms): 11 s on 4 vCPUs (Intel Xeon).", "r²SCAN+rVV10 single point (12 atoms, 48 k-points, spin-polarised): 92 s on 4 vCPUs (Intel Xeon).", "r²SCAN+rVV10 relaxation, 6 runs (spin-polarised): from 37 s (12 atoms, 168 k-points, 8 steps) to 64 s (24 atoms, 90 k-points, 8 steps) on 16 vCPUs (AMD EPYC), summing to 5.3 min.", "r²SCAN+rVV10 single point, 27 runs (spin-polarised, light settings): from 12 s (12 atoms, 192 k-points) to 1.7 min (24 atoms, 108 k-points) on 16 vCPUs, summing to 17 min.", "r²SCAN+rVV10 single point with band energies (12 atoms, 400 k-points, bands at 288 k-points, spin-polarised): 68 s on 16 vCPUs (AMD EPYC).", "Together these used 6.5 vCPU-hours."]}}